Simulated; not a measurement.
{"material": "amorphous SiO₂/largely crystalline HfO₂ with an oxide layer of 50% Ce and 50% Sc", "family": "dipole layers between amorphous silica and largely crystalline hafnia", "design": {"dopant": "Sc", "codopant": "Ce", "share": 50}, "added_cations_1e14_per_cm2": {"Ce": 3.63, "Sc": 3.63}, "method": "Learned potentials made this structure. NEP89 quenched the two films, and PET-MAD relaxed them, and then, with every mass set to 25 u, melted the middle of the stack at 5000 K, held it at 3200 K for 4.5 ps, cooled it to 1400 K in 9 ps and then to 100 K, and relaxed it. r²SCAN at 500 eV (PAW, Γ point, dipole correction) then relaxed it for up to 12 steps, towards 0.12 eV/Å. Atoms tagged 0 stayed where the potentials put them, and those tagged 2 moved as one body. The undoped stacks' and crystalline oxides' values were calculated beforehand in the DFT code, with the same PAW files. A threshold shift is the vacuum step of a blank, which is the same stack with a layer of HfO₂, less this stack's.", "check_against_measurements": "This method missed its check: for six elements, differences between mean shifts were 0.32 V off, where 0.25 was allowed and predicting no change gives 0.44. That supports a large change's direction, and not its size. The other quantities are unchecked. No measured shift was compared for Ce. Measured with Sc alone, in other stacks: −0.05 V for a whole film of its oxide, with fixed charge taken out (Adachi et al., ECS Transactions 11(4), 157, 2007).", "limits": "There is no silicon channel, gate metal or fixed charge, and the layer was put at the interface by hand. The potentials have no explicit long-range electrostatics. PET-MAD's energies favour large dipoles more than r²SCAN's do, so it probably exaggerates differences between layers. The slab's free faces can set its gap. The melt's height is fixed by an assumed volume for each oxide, which the added thickness mostly repeats.", "note": "This is one small glass. Its step scatters from glass to glass by 0.6 to 1.2 V, depending on the layer, so only the mean of many is a prediction. A state's shares are as the DFT code divides it among the atoms, and another division would give other shares.", "zero_of_the_shifts": "The blank only adds HfO₂ to HfO₂, which should shift nothing, yet its vacuum step lies 0.26 ± 0.05 V from that of the stack with no layer, for an unknown cause. So the zero of these shifts is unsure by about that much, and those from the blank were mostly more negative than the measured ones.", "threshold_shift_of_all_cells_V": {"mean": -0.417, "standard_error": 0.062, "cells": 126, "mean_from_the_stack_with_no_layer": -0.152}, "r2SCAN": {"vacuum_step_hafnia_less_silica_eV": -1.259, "slab_gap_eV": 1.559, "highest_filled_state_shares": {"Si": 0.0, "O": 0.95, "Hf": 0.05, "Ce": 0.0, "Sc": 0.0}, "lowest_empty_state_shares": {"Si": 0.0, "O": 0.03, "Hf": 0.0, "Ce": 0.97, "Sc": 0.0}, "threshold_shift_V": -0.716, "largest_force_left_eV_per_angstrom": 0.142, "dopants": {"Ce": {"effective_coordination_number": 4.35, "oxygen_bond_angstrom": 2.187, "share_of_its_oxygens_on_Si": 0.82, "share_of_its_oxygens_on_Hf": 0.12}, "Sc": {"effective_coordination_number": 4.54, "oxygen_bond_angstrom": 2.073, "share_of_its_oxygens_on_Si": 0.53, "share_of_its_oxygens_on_Hf": 0.47}}, "Si_O_Si_bridges": 38, "oxygens_on_one_Si": 20, "O_O_bonds": 0}, "structure_from_the_learned_potentials": {"cell_angstrom": [10.5, 10.5, 29.0], "elements": "Si Si O O O Si O Si Si O O Si O O Si O O O O O O Si O O Si Si Si Si O O O Si O O O O Si O Si O O O O O Si O O O Si O O Si O Si O O Si O O O Si O Si O O O O O Si O Si O O O O Hf O Hf O Hf O O Hf O Hf Hf O O Hf O O O Hf O Hf O Hf O O O Hf O Hf O Hf Hf O Hf O O O O O O O O O O O O Hf O O O O Hf Hf O O Hf O O O Hf Hf Hf O Hf O O Hf O O O Ce O O O Sc Ce O O Ce O O Sc O Sc O Sc O O O Ce O O", "tags": "0110110001000111101101101011110110011101111111001001001110100000110001002121111122221222211212122111112211122121112121212212121212222122211122111111111111111111111111", "positions_angstrom": [[5.265, 9.789, 6.128], [7.585, 5.76, 9.199], [0.57, 4.327, 11.245], [4.364, 3.748, 6.533], [8.634, 5.132, 10.338], [1.734, 5.018, 12.152], [2.082, 4.79, 7.184], [4.171, 7.804, 8.142], [0.012, 1.104, 6.855], [5.039, 6.176, 11.961], [4.382, 6.175, 7.861], [0.307, 8.926, 5.864], [2.952, 1.602, 7.338], [8.857, 2.002, 12.562], [9.786, 9.111, 10.851], [8.47, 10.271, 14.03], [6.801, 5.57, 15.263], [5.263, 8.869, 7.506], [9.431, 2.601, 10.124], [9.126, 0.072, 10.69], [6.665, 4.502, 8.654], [4.048, 6.176, 10.666], [1.808, 2.93, 9.061], [0.81, 10.486, 5.967], [9.636, 1.497, 11.272], [8.231, 9.89, 6.101], [8.924, 8.786, 13.656], [10.049, 5.025, 14.132], [4.28, 8.377, 13.643], [0.735, 1.283, 11.634], [0.596, 0.721, 8.353], [6.37, 4.019, 15.27], [1.602, 8.432, 16.341], [3.448, 6.298, 5.492], [4.139, 8.991, 5.202], [9.951, 5.85, 15.539], [1.781, 0.086, 11.286], [5.902, 3.02, 10.964], [2.056, 1.378, 8.671], [0.877, 5.647, 13.382], [9.454, 8.154, 9.635], [9.037, 8.366, 12.079], [6.82, 6.752, 10.202], [7.549, 2.937, 15.368], [9.907, 4.14, 10.164], [3.443, 10.124, 15.119], [1.498, 8.148, 5.073], [10.365, 4.466, 8.66], [0.201, 9.126, 15.756], [6.758, 9.815, 5.442], [2.825, 8.132, 7.283], [5.551, 3.657, 9.515], [8.307, 6.558, 7.953], [2.994, 7.885, 5.676], [4.078, 7.602, 9.767], [2.643, 0.555, 9.947], [4.008, 9.951, 13.564], [8.932, 0.849, 6.492], [0.895, 9.253, 11.042], [9.318, 9.075, 5.175], [3.603, 5.219, 6.753], [0.397, 2.699, 6.745], [4.455, 2.186, 7.14], [5.073, 0.924, 6.303], [4.324, 4.71, 9.897], [2.509, 6.098, 11.216], [5.297, 2.321, 8.539], [10.45, 8.149, 7.282], [1.056, 3.74, 7.854], [2.844, 4.022, 12.808], [9.045, 8.014, 8.112], [8.076, 9.159, 7.534], [2.078, 5.718, 23.868], [5.155, 0.542, 13.194], [9.073, 5.718, 23.864], [9.08, 8.624, 18.578], [0.404, 0.262, 15.626], [3.823, 6.023, 19.798], [5.436, 3.876, 13.914], [7.264, 0.728, 19.763], [9.067, 2.908, 23.924], [2.072, 0.467, 23.874], [0.324, 1.759, 23.502], [0.328, 0.506, 21.918], [9.052, 3.282, 18.652], [9.08, 9.597, 22.404], [9.078, 0.469, 23.875], [0.324, 3.232, 22.115], [3.826, 7.007, 23.5], [7.458, 7.296, 18.09], [5.596, 7.133, 19.853], [5.575, 8.157, 23.927], [7.342, 5.988, 19.762], [5.571, 0.467, 23.86], [2.046, 8.556, 18.603], [7.333, 0.5, 21.917], [2.076, 4.345, 22.396], [9.064, 1.889, 20.088], [1.994, 4.626, 20.267], [0.276, 2.15, 18.195], [5.629, 3.418, 18.461], [5.477, 1.888, 19.829], [9.071, 4.343, 22.398], [7.311, 5.754, 21.918], [0.322, 5.995, 19.845], [3.782, 0.71, 19.734], [0.319, 4.697, 18.239], [5.568, 4.347, 22.4], [2.078, 2.91, 23.924], [10.338, 3.46, 14.506], [2.076, 8.16, 23.926], [0.347, 9.832, 18.384], [2.101, 9.851, 20.244], [7.39, 2.13, 18.222], [7.33, 8.478, 22.115], [7.3, 9.791, 18.343], [5.571, 5.715, 23.878], [9.064, 9.887, 20.246], [3.813, 0.498, 21.912], [9.095, 4.589, 20.242], [5.576, 9.589, 22.397], [5.568, 2.908, 23.924], [0.412, 7.232, 18.2], [3.826, 8.474, 22.107], [5.512, 9.875, 20.201], [3.82, 1.758, 23.494], [2.043, 3.384, 18.59], [3.822, 3.222, 22.099], [5.656, 4.62, 20.222], [7.325, 7.007, 23.502], [0.328, 8.478, 22.105], [0.33, 5.755, 21.913], [7.318, 3.228, 22.105], [0.318, 0.765, 19.81], [0.328, 7.011, 23.496], [2.077, 9.596, 22.398], [3.83, 5.751, 21.916], [5.535, 8.572, 18.401], [3.556, 1.969, 18.006], [7.739, 7.772, 14.081], [7.321, 1.761, 23.496], [9.08, 8.157, 23.927], [2.069, 7.146, 20.102], [7.374, 4.601, 18.284], [9.125, 1.711, 14.61], [9.085, 7.138, 20.025], [3.76, 9.83, 18.194], [5.595, 8.15, 16.388], [7.403, 7.26, 16.005], [7.11, 6.245, 12.36], [3.677, 7.329, 18.15], [2.89, 6.124, 15.538], [2.418, 1.271, 16.118], [2.834, 10.442, 12.486], [3.322, 2.231, 14.597], [3.459, 4.259, 15.118], [8.741, 5.19, 13.175], [3.718, 7.979, 15.539], [5.226, 3.767, 16.42], [1.078, 5.943, 16.578], [2.06, 1.884, 20.04], [2.077, 3.705, 16.492], [9.293, 8.664, 16.502], [4.507, 2.464, 12.538], [3.808, 4.523, 18.498], [10.432, 8.55, 14.243]]}, "structure_after_r2SCAN": {"cell_angstrom": [10.5, 10.5, 29.0], "elements": "Si Si O O O Si O Si Si O O Si O O Si O O O O O O Si O O Si Si Si Si O O O Si O O O O Si O Si O O O O O Si O O O Si O O Si O Si O O Si O O O Si O Si O O O O O Si O Si O O O O Hf O Hf O Hf O O Hf O Hf Hf O O Hf O O O Hf O Hf O Hf O O O Hf O Hf O Hf Hf O Hf O O O O O O O O O O O O Hf O O O O Hf Hf O O Hf O O O Hf Hf Hf O Hf O O Hf O O O Ce O O O Sc Ce O O Ce O O Sc O Sc O Sc O O O Ce O O", "tags": "0110110001000111101101101011110110011101111111001001001110100000110001002121111122221222211212122111112211122121112121212212121212222122211122111111111111111111111111", "positions_angstrom": [[5.265, 9.789, 6.128], [7.575, 5.769, 9.197], [0.529, 4.314, 11.281], [4.364, 3.748, 6.533], [8.631, 5.18, 10.332], [1.644, 5.115, 12.171], [2.082, 4.79, 7.184], [4.171, 7.804, 8.142], [0.012, 1.104, 6.855], [4.953, 6.198, 11.946], [4.382, 6.175, 7.861], [0.307, 8.926, 5.864], [2.952, 1.602, 7.338], [8.868, 2.212, 12.55], [9.68, 9.192, 10.854], [8.346, 10.578, 13.985], [6.58, 5.88, 15.276], [5.263, 8.869, 7.506], [9.396, 2.638, 10.078], [9.036, 0.164, 10.72], [6.665, 4.502, 8.654], [3.995, 6.167, 10.628], [1.814, 2.93, 9.062], [0.81, 10.486, 5.967], [9.59, 1.585, 11.271], [8.231, 9.89, 6.101], [8.745, 9.067, 13.651], [9.939, 5.315, 14.07], [4.169, 8.411, 13.69], [0.681, 1.331, 11.624], [0.596, 0.721, 8.353], [6.292, 4.292, 15.346], [1.326, 8.666, 16.368], [3.448, 6.298, 5.492], [4.139, 8.991, 5.202], [9.776, 6.179, 15.438], [1.702, 0.115, 11.271], [5.891, 3.019, 10.972], [2.056, 1.378, 8.671], [0.728, 5.926, 13.249], [9.374, 8.206, 9.654], [8.891, 8.516, 12.104], [6.775, 6.774, 10.169], [7.582, 3.348, 15.599], [9.888, 4.172, 10.161], [3.271, 10.193, 15.078], [1.498, 8.148, 5.073], [10.365, 4.466, 8.66], [-0.029, 9.45, 15.768], [6.758, 9.815, 5.442], [2.825, 8.132, 7.283], [5.556, 3.651, 9.515], [8.307, 6.558, 7.953], [2.994, 7.885, 5.676], [4.05, 7.606, 9.76], [2.609, 0.553, 9.96], [3.89, 9.984, 13.547], [8.932, 0.849, 6.492], [0.79, 9.3, 11.035], [9.318, 9.075, 5.175], [3.603, 5.219, 6.753], [0.397, 2.699, 6.745], [4.455, 2.186, 7.14], [5.073, 0.924, 6.303], [4.316, 4.694, 9.893], [2.45, 6.076, 11.138], [5.297, 2.321, 8.539], [10.45, 8.149, 7.282], [1.056, 3.74, 7.854], [2.722, 4.198, 12.997], [9.045, 8.014, 8.112], [8.076, 9.159, 7.534], [1.758, 6.03, 23.862], [5.035, 0.57, 13.166], [8.754, 6.03, 23.858], [8.786, 8.94, 18.601], [0.282, 0.56, 15.652], [3.513, 6.327, 19.782], [5.563, 3.968, 13.895], [6.944, 1.038, 19.777], [8.747, 3.22, 23.918], [1.753, 0.779, 23.868], [0.005, 2.071, 23.496], [0.009, 0.818, 21.912], [8.661, 3.568, 18.608], [8.76, 9.909, 22.398], [8.759, 0.781, 23.87], [0.004, 3.544, 22.11], [3.506, 7.32, 23.494], [7.173, 7.626, 18.088], [5.298, 7.44, 19.833], [5.255, 8.47, 23.921], [7.036, 6.297, 19.75], [5.251, 0.779, 23.854], [1.741, 8.902, 18.656], [7.014, 0.812, 21.912], [1.757, 4.657, 22.39], [8.703, 2.205, 20.076], [1.696, 4.91, 20.252], [-0.087, 2.534, 18.231], [5.253, 3.684, 18.504], [5.209, 2.207, 19.979], [8.751, 4.655, 22.392], [6.992, 6.066, 21.912], [0.025, 6.289, 19.831], [3.516, 1.034, 19.768], [0.203, 5.103, 18.118], [5.249, 4.659, 22.394], [1.758, 3.222, 23.919], [10.278, 3.766, 14.456], [1.756, 8.472, 23.92], [0.064, 10.201, 18.384], [1.816, 10.168, 20.26], [7.006, 2.426, 18.243], [7.01, 8.79, 22.109], [6.989, 10.113, 18.338], [5.251, 6.028, 23.872], [8.76, 10.202, 20.241], [3.494, 0.81, 21.907], [8.826, 4.888, 20.18], [5.257, 9.901, 22.391], [5.248, 3.22, 23.919], [0.054, 7.635, 18.269], [3.507, 8.786, 22.101], [5.171, 10.161, 20.175], [3.501, 2.07, 23.488], [1.758, 3.677, 18.544], [3.503, 3.534, 22.093], [5.284, 4.937, 20.212], [7.005, 7.319, 23.496], [0.009, 8.79, 22.099], [0.01, 6.067, 21.907], [6.998, 3.54, 22.099], [-0.018, 1.117, 19.804], [0.009, 7.323, 23.49], [1.758, 9.908, 22.392], [3.51, 6.063, 21.91], [5.255, 8.88, 18.406], [3.49, 2.347, 18.122], [7.537, 8.082, 14.086], [7.001, 2.073, 23.49], [8.761, 8.47, 23.922], [1.763, 7.449, 20.096], [7.029, 4.919, 18.287], [9.059, 2.028, 14.622], [8.765, 7.441, 20.039], [3.407, 10.234, 18.121], [5.324, 8.431, 16.399], [7.132, 7.593, 16.006], [6.996, 6.511, 12.358], [3.384, 7.705, 18.158], [2.586, 6.253, 15.651], [2.468, 1.373, 16.181], [2.707, 10.423, 12.493], [3.474, 2.328, 14.662], [3.233, 4.385, 15.157], [8.591, 5.413, 13.165], [3.492, 8.095, 15.582], [5.05, 4.021, 16.392], [0.77, 6.486, 16.602], [1.76, 2.183, 19.959], [1.94, 3.518, 16.432], [9.053, 9.007, 16.504], [4.542, 2.595, 12.628], [3.466, 4.904, 18.396], [10.246, 8.851, 14.259]]}, "run_times": ["melt and quench of 2 cells with the learned potential PET-MAD, 64 runs (166 atoms): 2,159 to 4,455 s each on 4 vCPUs (AMD EPYC, Intel Xeon).", "r²SCAN relaxation, 127 runs (166 atoms): 387 to 5,953 s each on 16 vCPUs (AMD EPYC, Intel Xeon).", "HSE06 single point, 4 runs (166 atoms): 468 to 1,099 s each on 16 vCPUs (AMD EPYC, Intel Xeon)."]}